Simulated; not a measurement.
{"formula": "Li4ScNp3S8", "space_group": "R-3m", "property": "electric field gradients and quadrupole couplings", "method": {"name": "r²SCAN", "program": "dft", "known_error": "In our tests on 74 crystals, none a known magnet or with a U, 83 quadrupole couplings lay typically 10% from the measured ones, but small ones can be far off, and in four salts with nearly degenerate d orbitals Fe's Mössbauer splittings were mostly 1.6 to 3 times too large."}, "notes": ["The gradients are for atoms at rest. Vzz is the tensor's principal value of largest size. A coupling is the size of eQVzz/h, for the isotope's tabulated quadrupole moment Q (Stone, IAEA, INDC(NDS)-0833, 2021). A site's number counts its element's sites in the structure's order.", "Spin–orbit coupling is left out, which can move the gradients at and beside Np. In our tests it moved some heavy elements' by next to nothing, and Bi's in Bi₂Se₃ by over half.", "The gradients are those of the magnetic state, whose order, uneven filling of the orbitals or slight distortion can give a site a gradient or an asymmetry that the structure's symmetry forbids. Where it makes a site's atoms differ, the largest is given. An NQR line leaves out the hyperfine field of that order, which would split it.", "The remaining notes are on the crystal's structure and ground state.", "A partly filled 5f shell has several states in r²SCAN, and a calculation can end in one that is up to 0.1 eV per atom above the lowest, with another gap and another ranking of the magnetic orders.", "The ground state's moments on neptunium are the spins alone, without the orbital moments that spin–orbit coupling brings. The real moments on neptunium, and their order, may be quite different, or they may vanish.", "r²SCAN puts the filled 5f levels of neptunium too high and the empty ones too low, which can close a gap, and then makes its magnetic order unreliable.", "r²SCAN can give a metal moments that are too large, or that the real one lacks, and can choose the wrong order."], "caution": "Some of these results are doubtful; see the notes after them.", "values": {"sites": {"Li1": {"Vzz_1e21_V_per_m2": 0.04}, "Li2": {"Vzz_1e21_V_per_m2": 0.02}, "Sc": {"Vzz_1e21_V_per_m2": -0.01}, "Np": {"Vzz_1e21_V_per_m2": null}, "S1": {"Vzz_1e21_V_per_m2": 0.82, "asymmetry": 0.0, "isotope": "33S", "quadrupole_coupling_size_MHz": 1.38, "highest_NQR_line_MHz": 0.69}, "S2": {"Vzz_1e21_V_per_m2": 2.39, "asymmetry": 0.23, "isotope": "33S", "quadrupole_coupling_size_MHz": 4.01, "highest_NQR_line_MHz": 2.03}}}, "structure": {"cell": {"a": 7.899, "c": 18.436}, "sites": [["Li", "3a", 0, 0, 0], ["Li", "9e", 0.5, 0, 0], ["Sc", "3b", 0, 0, 0.5], ["Np", "9d", 0.5, 0, 0.5], ["S", "6c", 0, 0, 0.2519], ["S", "18h", 0.1581, 0.8419, 0.5825]], "relaxed_in": "r²SCAN", "starting_structure": "a calculated one from the Alexandria database"}, "ground_state": {"method": "r²SCAN", "program": "dft", "energy_above_hull_meV_per_atom": 40, "magnetic_order": "ferromagnetic", "kind_of_order_is_decided_in_this_method": false}, "notes_on_the_results": {"notes": ["In 10²¹ V/m², Vzz comes out as +15.8 (asymmetry 0.12) at Np. That isn't given as a value, since the f shell may be partly filled, and this calculation can't be relied on for which of its orbitals are filled.", "At Li1, Li2, S1 and S2, a coarser mesh of k-points may change the gradient by up to a quarter, or by 0.04 × 10²¹ V/m² where it is small.", "At Li1 the asymmetry comes out as 0.00, and 7Li's coupling and highest NQR line as 0.037 and 0.019 MHz. Only Vzz is given as a value, and it shows only that the gradient is near zero, since in a metal so small a one may be mostly the k-mesh's noise.", "At Li2 the asymmetry comes out as 0.63, and 7Li's coupling and highest NQR line as 0.022 and 0.012 MHz. Only Vzz is given as a value, and it shows only that the gradient is near zero, since in a metal so small a one may be mostly the k-mesh's noise.", "At Sc the asymmetry comes out as 0.00, with Vzz along c, and 45Sc's coupling and highest NQR line as 0.036 and 0.008 MHz. Only Vzz is given as a value, and it shows only that the gradient is near zero, since in a metal so small a one may be mostly the k-mesh's noise.", "The remaining notes are on the crystal's structure and ground state.", "The magnetic order is undecided, since the lowest states are too close to rank with confidence.", "The gap depends on the order: in r²SCAN and on the same k-points, another state, with opposed spins and no net moment, has a gap of 0.22 eV.", "The ground state's bands, in r²SCAN, touch or overlap only slightly, and that functional can close a real gap."]}, "run_times": {"this_property": ["r²SCAN single point with electric field gradients, 2 runs (16 atoms, spin-polarised): 5.3 min (7×7×7 k-mesh) and 6.0 min (676 k-points) on 16 vCPUs (Intel Xeon)."]}}